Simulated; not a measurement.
{"formula": "CuPS", "space_group": "Pnma", "property": "Bader charges", "method": {"name": "r²SCAN, with Bader's analysis of the density", "program": "our DFT code", "known_error": "In our tests on over 100 crystals, our DFT code's and VASP's mean charges of an element differed by 0.01 e in the median, and by about 0.3 e at most, in perchlorates, where our DFT code's match a calculation with all the electrons."}, "notes": ["A Bader charge is not an oxidation state: in a salt it's usually smaller, and in an alloy it also counts how the atoms share the space.", "Our own script averages the atoms' charges, and gives any maximum of the density on a bond between two like atoms of a non-metal or metalloid to those atoms.", "Electrons between the atoms, as in an electride, count as an atom's unless the density has a maximum there.", "The remaining notes are on the crystal's structure and ground state.", "r²SCAN puts Cu's and Ag's filled d levels too high, so such a compound's gap is typically 0.6 to 1.1 eV too narrow, and can close."], "values": {"mean_charges_e": {"Cu": 0.49, "P": 0.26, "S": -0.75}, "mean_basin_volumes_Å3": {"Cu": 13.5, "P": 17.2, "S": 21.2}}, "structure": {"cell": {"a": 11.079, "b": 3.547, "c": 5.283}, "sites": [["Cu", "4c", 0.1598, 0.25, 0.0934], ["P", "4c", 0.0079, 0.25, 0.3611], ["S", "4c", 0.336, 0.25, 0.3136]], "relaxed_in": "r²SCAN", "starting_structure": "a calculated one from the Alexandria database"}, "ground_state": {"method": "r²SCAN", "program": "our DFT code", "energy_above_hull_meV_per_atom": 3, "magnetic_order": "none"}, "run_times": {"this_property": ["Our DFT code, r²SCAN single point with Bader charges (12 atoms, 420 k-points): 24 s on 4 vCPUs (AMD EPYC)."]}}